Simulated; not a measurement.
{"formula": "TaS2", "space_group": "R3m", "property": "plasma frequency and Fermi velocity", "method": {"name": "r²SCAN+rVV10", "program": "The DFT code and BoltzTraP2 26.3.1", "known_error": "In our tests on 28 metals, its plasma frequencies missed the measured ones by 13% in the median and were mostly too high, most of all in the magnets Fe and FeSn, at 1.7 and 2.6 times the measured."}, "notes": ["BoltzTraP2 interpolated the bands from 515 irreducible k-points. The sums over the Fermi surface are at 300 K, without spin–orbit coupling. The plasma frequency is Drude's, unscreened. All electrons are taken to have one mean free path λ, which isn't calculated. Correlations that make electrons heavier are left out.", "These are the figures of the magnetic order that is given, and can change much with that order."], "caution": "The crystal's structure or ground state is in some doubt; see the notes after the results.", "values": {"plasma_frequency_eV": 3.46, "rms_fermi_velocity_1e5_m_per_s": 3.94, "resistivity_times_mean_free_path_1e-16_ohm_m2": 18.1, "lowest_plasma_frequency_eV": 0.52, "highest_plasma_frequency_eV": 4.22, "resistivity_times_mean_free_path_along_best_axis_1e-16_ohm_m2": 12.1, "resistivity_times_mean_free_path_along_worst_axis_1e-16_ohm_m2": 708, "spin_polarisation_of_current_percent": 7}, "measured": ["Measured on TaS2 (P63/mmc): plasma energy 2.98 eV (roughly, in the basal plane, from the integrated optical conductivity, on a single crystal).", "Measured on TaS2 (P63/mmc): plasma energy 2.98 eV (single crystal, in the basal plane, in-plane reflectivity)."], "structure": {"cell": {"a": 3.344, "c": 36.008}, "sites": [["Ta", "3a", 0, 0, 0], ["Ta", "3a", 0, 0, 0.166], ["S", "3a", 0, 0, 0.2909], ["S", "3a", 0, 0, 0.4564], ["S", "3a", 0, 0, 0.5423], ["S", "3a", 0, 0, 0.7091]], "relaxed_in": "r²SCAN+rVV10", "starting_structure": "a calculated one from the Materials Project"}, "ground_state": {"method": "r²SCAN+rVV10", "program": "dft", "energy_above_hull_meV_per_atom": 6, "magnetic_order": "ferromagnetic"}, "notes_on_the_results": {"notes": ["The plasma frequency is 4.22 eV in the ab plane and 0.52 along c, with a root mean square of 3.46.", "The resistivity times λ is 12.1 × 10⁻¹⁶ Ω m² in the ab plane and 708 along c, with a harmonic mean of 18.1.", "The mean plasma frequency is 2.53 eV for the majority spin and 2.36 eV for the minority spin, which add in squares. In these sums the two spins have 0.18 and 0.39 states per eV and atom, with root-mean-square velocities of 5.13 and 3.25 × 10⁵ m/s. With one relaxation time, the current's spin polarisation is 7%, in favour of the majority spin.", "The remaining notes are on the crystal's structure and ground state.", "The crystal lies 6 meV per atom above another structure of this formula, a measured one (COD 9007815) in space group P6_3/mmc.", "DFT often gives a metal weak moments that the real one lacks, so this one's may not be real."]}, "run_times": {"this_property": ["r²SCAN+rVV10 single point with band energies, 5 runs (6 atoms, 1,024 k-points, spin-polarised): from 69 s (bands at 320 k-points) to 3.8 min (bands at 515 k-points) on 16 vCPUs, summing to 10 min.", "BoltzTraP2, band interpolation and Boltzmann transport, 3 runs (6 atoms, 6 bands): from 5 s (72 irreducible k-points) to 7 s (515 irreducible k-points) on 4 vCPUs (AMD EPYC), summing to 18 s.", "Together these used 2.8 vCPU-hours."]}}